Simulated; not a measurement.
{"formula": "Sc2Ru3Zn", "space_group": "R-3m", "property": "plasma frequency and Fermi velocity", "method": {"name": "r²SCAN", "program": "The DFT code and BoltzTraP2 26.3.1", "known_error": "In our tests on 28 metals, its plasma frequencies missed the measured ones by 13% in the median and were mostly too high, most of all in the magnets Fe and FeSn, at 1.7 and 2.6 times the measured."}, "notes": ["BoltzTraP2 interpolated the bands from 580 irreducible k-points. The sums over the Fermi surface are at 300 K, without spin–orbit coupling. The plasma frequency is Drude's, unscreened. All electrons are taken to have one mean free path λ, which isn't calculated. Correlations that make electrons heavier are left out.", "These are the figures of the magnetic order that is given, and can change much with that order.", "The remaining notes are on the crystal's structure and ground state.", "r²SCAN can give a metal moments that are too large, or that the real one lacks, and can choose the wrong order."], "caution": "The crystal's structure or ground state is in some doubt; see the notes after the results.", "structure": {"cell": {"a": 5.201, "c": 12.475}, "sites": [["Sc", "6c", 0, 0, 0.3771], ["Ru", "9d", 0.5, 0, 0.5], ["Zn", "3a", 0, 0, 0]], "relaxed_in": "r²SCAN", "starting_structure": "a calculated one from the Alexandria database"}, "values": {"plasma_frequency_eV": 4.17, "rms_fermi_velocity_1e5_m_per_s": 4.26, "resistivity_times_mean_free_path_1e-16_ohm_m2": 12.8, "lowest_plasma_frequency_eV": 3.94, "highest_plasma_frequency_eV": 4.29, "resistivity_times_mean_free_path_along_best_axis_1e-16_ohm_m2": 11.9, "resistivity_times_mean_free_path_along_worst_axis_1e-16_ohm_m2": 15.0, "spin_polarisation_of_current_percent": -16}, "ground_state": {"method": "r²SCAN", "program": "dft", "energy_above_hull_meV_per_atom": 60, "magnetic_order": "ferromagnetic"}, "notes_on_the_results": {"notes": ["The plasma frequency is 4.29 eV in the ab plane and 3.94 along c, with a root mean square of 4.17.", "The resistivity times λ is 11.9 × 10⁻¹⁶ Ω m² in the ab plane and 15.0 along c, with a harmonic mean of 12.8.", "The mean plasma frequency is 2.70 eV for the majority spin and 3.18 eV for the minority spin, which add in squares. In these sums the two spins have 0.33 and 0.26 states per eV and atom, with root-mean-square velocities of 3.69 and 4.88 × 10⁵ m/s. With one relaxation time, the current's spin polarisation is 16%, in favour of the minority spin.", "The remaining notes are on the crystal's structure and ground state.", "The ground state leaves out spin–orbit coupling, which is strong on Ru, and can change or remove the moments, and with them the order and any gap."]}, "run_times": {"this_property": ["r²SCAN single point with band energies, 5 runs (6 atoms, 1,024 k-points, spin-polarised): from 9 s (bands at 231 k-points) to 35 s (bands at 320 k-points) on 16 vCPUs, summing to 93 s.", "BoltzTraP2, band interpolation and Boltzmann transport, 3 runs (6 atoms, 16 bands): from 12 s (85 irreducible k-points) to 17 s (580 irreducible k-points) on 4 vCPUs (AMD EPYC), summing to 41 s.", "Together these used 28 vCPU-minutes."]}}